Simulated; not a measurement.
{"formula": "KCaVCl6", "space_group": "P-31c", "property": "relaxed structure and formation energy", "method": {"name": "r²SCAN+U+rVV10 (U = 1 eV on V)", "program": "dft", "known_error": "On oxides and halides with a U in our tests, it missed measured formation enthalpies by 0.03 eV per atom and volumes by 2% on average. Its competing phases and elements may have used any of our builds. Put on one zero, their energies agreed within 0.13 meV per atom in nine of ten, but about one magnetic run in fifty ended in another state."}, "notes": ["A learned potential took the relaxation's first steps, and DFT finished it. No distortion of lower symmetry was looked for, except any that an order of spins or orbitals brings, so the crystal may be unstable against one.", "The hull is built from a list of measured and predicted phases of these elements, in the same method. Most of those were relaxed by a learned potential and then loosely by DFT, which in a few left the potential's cell as it was.", "The energies of the metals with a U, and of O₂, F₂ and Cl₂, each have a shift that is fitted to measured formation enthalpies.", "The formation energy is relative to bcc K, fcc Ca, V's fitted energy and Cl₂'s fitted energy.", "Our list of phases has no other structure of this formula, so none was compared.", "In our tests on five chlorides and bromides, the gap in r²SCAN with a U was up to 1.5 eV too narrow.", "r²SCAN+U+rVV10 can choose the wrong magnetic order, or give one to a crystal that really has none."], "caution": "Some of these results are doubtful; see the notes after them.", "values": {"formation_energy_eV_per_atom": -2.071, "energy_above_hull_meV_per_atom": 22, "band_gap_eV": 1.55, "gap_is_direct": false, "least_direct_gap_eV": 1.65, "density_g_per_cm3": 2.26, "volume_Å3_per_atom": 28.02, "magnetic_order": "ferromagnetic", "kind_of_order_is_decided_in_this_method": false, "net_moment_μB_per_formula_unit": 2.0, "dimensions_of_bonding": 3, "is_polar": false, "nearest_neighbours_Å": {"V–Cl": 2.4, "Ca–Cl": 2.72, "K–Cl": 3.07}, "neighbours": {"K": "6 Cl at 3.07 Å [KCl₆ octahedron]", "Ca": "6 Cl at 2.72 Å [CaCl₆ octahedron, angles 75 to 96°]", "V": "6 Cl at 2.40 Å [VCl₆ octahedron]", "Cl": "1 V at 2.40 Å, 1 Ca at 2.72 Å and 1 K at 3.07 Å"}, "shortest_distances_of_other_pairs_Å": {"Ca–V": 3.88}, "lowest_mixture_of_other_formulas": [{"formula": "KCa2Cl5", "space_group": "P2_1/c", "share_of_atoms": 0.444, "formation_energy_eV_per_atom": -2.632, "structure_is_by_analogy": true}, {"formula": "VCl3", "space_group": "P-1", "share_of_atoms": 0.37, "formation_energy_eV_per_atom": -1.498, "structure_is_from": "the Materials Project"}, {"formula": "K3VCl6", "space_group": "P2_1/c", "share_of_atoms": 0.185, "formation_energy_eV_per_atom": -1.991, "structure_is_by_analogy": true}], "energy_above_that_mixture_meV_per_atom": 22}, "structure": {"cell": {"a": 6.72, "c": 12.894}, "sites": [["K", "2b", 0, 0, 0], ["Ca", "2c", "1/3", "2/3", 0.25], ["V", "2d", "2/3", "1/3", 0.25], ["Cl", "12i", 0.0361, 0.3828, 0.6418]], "relaxed_in": "r²SCAN+U+rVV10 (U = 1 eV on V)", "before_relaxation": {"source": "a calculated one from the Alexandria database", "space_group": "P-31c", "cell": {"a": 6.78, "c": 13.569}, "sites": [["K", "2b", 0, 0, 0], ["Ca", "2c", "1/3", "2/3", 0.25], ["V", "2d", "2/3", "1/3", 0.25], ["Cl", "12i", 0.038, 0.387, 0.6462]]}}, "notes_on_the_results": {"notes": ["The lowest orders that were compared lie within 1 meV per magnetic atom of each other, so in this method the crystal would order only below about 10 K, if at all, unless other pairs of spins couple more strongly.", "Through its 6 Cl, Ca shares edges with 3 V. Through its 6 Cl, V shares edges with 3 Ca. That count leaves out K.", "The magnetic order is undecided, since the lowest states are too close to rank with confidence.", "Occupations of the d shells' natural orbitals, out of 1 for each spin, with U = 1 eV on V: V, majority 0.99 × 2, 0.28 × 2, 0.13 and minority 0.23 × 2, 0.09, 0.07 × 2.", "The electrons with a U may settle in several states, and this is the lowest that a search found in this cell.", "The band gap is indirect, from M to Γ. Both edges of the gap belong to the majority spin. The least direct gap within one spin lies at M."]}, "run_times": {"relaxation_and_ground_state": ["The learned potential PET-OMat, first guess at the structure, which DFT may not use (18 atoms): 8 s on 4 vCPUs (Intel Xeon).", "r²SCAN+U+rVV10 single point, 7 runs (18 atoms, spin-polarised): from 17 s (18 k-points, light settings) to 26 s (12 k-points, light settings) on 4 vCPUs (Intel Xeon), summing to 2.6 min.", "r²SCAN+U+rVV10 single point, 6 runs (spin-polarised): from 12 s (36 atoms, 9 k-points, light settings) to 27 s (18 atoms, 108 k-points) on 16 vCPUs (Intel Xeon), summing to 2.1 min.", "r²SCAN+U+rVV10 search for the lowest filling of the orbitals, 2 runs (18 atoms, 12 k-points, spin-polarised, light settings): 41 s to 2.4 min each on 4 vCPUs (Intel Xeon).", "r²SCAN+U+rVV10 relaxation (18 atoms, 32 k-points, spin-polarised, 6 steps): 17 s on 16 vCPUs (Intel Xeon).", "r²SCAN+U+rVV10 single point (18 atoms, 18 k-points, light settings): 29 s on 4 vCPUs (Intel Xeon).", "r²SCAN+U+rVV10 single point with band energies, 2 runs (18 atoms, 108 k-points, spin-polarised): 12 s (bands at 9 k-points) and 28 s (bands at 24 k-points) on 16 vCPUs (Intel Xeon).", "Together these used 75 vCPU-minutes."]}}